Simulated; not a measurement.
{"step": "SiI3* → SiI2* + I*", "face": "C54-TiSi₂(111)", "about": "Part of a network of reactions for the thermal atomic layer deposition of TiSi2 on itself. The slab was cut from the crystal at rev-vdW-DF2's lattice (a = 4.805, b = 8.267, c = 8.541 Å), and is 6.9 Å thick, with its lowest 42% of atoms held and Si outermost. In rev-vdW-DF2 it had the lowest surface energy of 26 endings of 9 low-index faces that aren't polar, each in its smallest cell, at chemical potentials midway between those of the film's equilibria with its two neighbouring solids. In rev-vdW-DF2's tests of this slab with Cl, CO and an adatom, a finer k-mesh than the energies' moved an energy of adsorption by up to 0.01 eV (1.1%), a wider cell (where the site was the same) by 0.006 eV (0.5%), and more held layers by 0.04 eV (3.5%), where the percentages are of those energies' mean size. The film is taken to be this form of the crystal, though it may grow in another, or be amorphous.", "method": "Plane-wave PAW DFT in our DFT code. rev-vdW-DF2 made the structures and vibrations, from starts that learned potentials proposed, and r²SCAN+rVV10, optB88-vdW and RPBE are single points on those structures. optB88-vdW is close kin to rev-vdW-DF2, so their agreement shows little, and RPBE has no dispersion, so it binds large fragments too weakly. A star marks what is adsorbed. Each fragment is alone in its cell on a clean face, where a film that grows is crowded and rough. Energies are electronic, with no zero-point energy unless they say so. The slab is Ti24Si48, with its lowest 30 atoms held, in a cell of 1.36 nm² by 22.5 Å, with a dipole correction. Its k-mesh is 2×2 shifted for structures and 3×3 for energies, which are extrapolated from a Gaussian smearing of 0.2 eV. Each energy had a search for lower electronic states. rev-vdW-DF2's also tested for a magnet, and the other methods have spin only where it found one. Wavenumbers are with the slab held still, so by the reduced mass the stretch of a bond to one of its atoms is too low, by up to about half where that atom is much the lighter. Reactants and products are each at their lowest found, and apart, from runs that aren't among those timed here. Atoms count as bonded within 1.22 times the sum of their covalent radii plus 0.1 Å, and hollows of different stacking aren't told apart.", "search": "The learned potential PET-MAD began 18 scans and 40 guesses with the bonds half made, and refined the lowest, which it also tried at 24 other places. Another learned potential climbed from 32 copies of the lowest tops. DFT tried 3 of the lowest paths, and a lower one may exist. Moves between sites and conformers are taken to be faster than the step. One calculator jumped between all these structures, which is the likely cause of any warning on its trajectory's energy.", "known_errors": ["Against 15 barriers of small molecules on Ru, Rh, Ir and NiAl, derived from measurements (three are those of functionals that match molecular beams, one of them RPBE), the mean absolute error was 0.41 eV (46% of the mean size) in rev-vdW-DF2, 0.50 (55%) in r²SCAN+rVV10, 0.35 (39%) in optB88-vdW and 0.16 (18%) in RPBE. On average rev-vdW-DF2 put the 7 from the gas 0.56 eV (77%) too low, the 5 splittings on the surface 0.29 eV (31%) too low and the 3 recombinations 0.28 eV (22%) too high. In rev-vdW-DF2, 29 differences between them of over 0.2 eV (0.87 on average) were 58% off, and 86% had the right sign. So rev-vdW-DF2 missed our pass mark (0.2 eV and 25%, with differences under 50% off and 85% right in sign). RPBE met it. Trends between faces are barely tested. No measured case had a halogen, a precursor or a large ligand, or was on Mo or a silicide.", "A random 162 steps were searched again on PET-MAD alone, about three times as hard and from another seed. In rev-vdW-DF2 its top was over 0.1 eV lower (about 14% of a typical barrier) in 24, and that much higher in 11. Only 10 of the lower ones were converged saddles that lead to the products, and those were at most 0.5 eV lower.", "As a test of the program alone, VASP made r²SCAN+rVV10 single points on the same structures for 1099 steps of smaller fragments without spin. Its barriers differed from our DFT code's by a mean 0.004 eV (0.6% of their mean size), and by at most 0.03."], "outcome": "The top is a saddle that was converged on DFT's forces, with a negative curvature along its mode. DFT relaxations from its two sides gave the structures before and after it. Those could stop at 0.05 eV/Å, so either may be a shelf and no true minimum.", "top_above_the_reactants_eV": {"rev-vdW-DF2": 0.08, "r²SCAN+rVV10": 0.07, "optB88-vdW": 0.07, "RPBE": 0.02, "range": "0.06 eV, of values near zero (0.01 eV without RPBE)"}, "reaction_energy_eV": {"rev-vdW-DF2": -0.21, "r²SCAN+rVV10": -0.24, "optB88-vdW": -0.17, "RPBE": -0.27, "range": "0.10 eV, 45% of their mean size (0.07 eV without RPBE)", "signs": "agree"}, "rates": {"about": "By transition-state theory, at kT/h over the highest in free energy of the top and the two sides, with no tunnelling, diffusion or count of equivalent paths. Where two fragments meet, a constant is per site, and is to be multiplied by both coverages. The adsorbate's atoms vibrate harmonically on a rigid slab, with imaginary modes and those under 50 cm⁻¹ raised to that, which understates the entropy of what is loosely bound.", "°C": [200, 300, 400], "forward": {"rev-vdW-DF2_zero_point_change_to_the_top_eV": -0.01, "rev-vdW-DF2_prefactor_over_the_top_at_300_°C_per_s": "2.0e+12", "log10_rate_constant_per_s": {"rev-vdW-DF2": [11.5, 11.7, 11.8], "r²SCAN+rVV10": [11.6, 11.8, 11.8], "optB88-vdW": [11.6, 11.7, 11.8], "RPBE": [12.1, 12.2, 12.2], "range": [0.6, 0.5, 0.4], "range_without_RPBE": [0.1, 0.1, 0.0]}}, "backward": {"rev-vdW-DF2_zero_point_change_to_the_top_eV": 0.0, "rev-vdW-DF2_prefactor_over_the_top_at_300_°C_per_s": "1.8e+12", "log10_rate_constant_per_s": {"rev-vdW-DF2": [9.2, 9.7, 10.1], "r²SCAN+rVV10": [9.0, 9.6, 10.0], "optB88-vdW": [9.7, 10.2, 10.5], "RPBE": [9.3, 9.8, 10.2], "range": [0.7, 0.6, 0.5], "range_without_RPBE": [0.7, 0.6, 0.5]}}}, "in_rev-vdW-DF2": {"apart": {"SiI3*": "I to 1 Si; Si to 1 Si and 1 Ti", "I*": "I to 1 Si and 1 Ti", "SiI2*": "Si to 2 Si and 1 Ti"}, "along_the_path": {"before": {"eV_against_the_top_on_the_structures_mesh": -0.07, "parting_Si2–I3_Å": 2.65, "bonded": "Si to 1 Si and 1 Ti; I to 1 Si"}, "top": {"eV_against_the_top_on_the_structures_mesh": 0.0, "parting_Si2–I3_Å": 3.22, "bonded": "Si to 1 Si and 1 Ti; I to 1 Si"}, "after": {"eV_against_the_top_on_the_structures_mesh": -0.19, "parting_Si2–I3_Å": 4.47, "bonded": "Si to 1 Si and 1 Ti; I to 1 Si and 1 Ti"}}, "at_the_top": {"bonds_to_the_slab_Å": {"Si2–Ti(s)": [2.51], "Si2–Si(s)": [2.57], "I3–Si(s)": [2.63]}, "own_bonds_Å": {"I1–Si2": 2.52, "Si2–I4": 2.51}, "bader_charge_e": -0.57, "bader_charges_e": {"I1": -0.42, "Si2": 0.67, "I3": -0.4, "I4": -0.42}, "work_function_eV": {"clean": 4.68, "with_it": 5.05}, "d_band_centre_of_the_bonded_atoms_when_clean_eV": 1.13, "largest_move_of_a_slab_atom_Å": 0.21, "wavenumbers_cm-1": "31i 18 20 33 46 56 62 98 107 158 315 354", "structure_Å": "I1 0.00 0.00 2.89; Si2 1.79 -1.08 1.49; I3 3.93 1.03 2.64; I4 2.59 -3.00 2.90; Ti(s) 1.93 -0.75 -0.99; Si(s) 0.28 -2.52 0.00; Si(s) 3.24 1.28 0.11"}}, "run_times": ["a search for a fragment's poses with the learned potential PET-MAD (76 atoms): 425 s on 16 vCPUs (AMD EPYC).", "a search for a step's saddles with the learned potential PET-MAD (76 atoms): 649 s on 16 vCPUs (AMD EPYC).", "rev-vdW-DF2 search for a saddle and its ends in our DFT code, with the learned potential PET-MAD choosing the steps, 2 runs (76 atoms): 228 to 461 s each on 16 vCPUs (AMD EPYC).", "rev-vdW-DF2 relaxation of a slab in our DFT code (72 atoms): 25 s on 16 vCPUs (AMD EPYC).", "rev-vdW-DF2 single point on a slab in our DFT code, with a search for lower electronic states, 3 runs (72 to 76 atoms): 15 to 291 s each on 16 vCPUs (AMD EPYC).", "r²SCAN+rVV10 single point on a slab in our DFT code, with a search for lower electronic states, 2 runs (72 to 76 atoms): 68 to 123 s each on 16 vCPUs (AMD EPYC).", "optB88-vdW single point on a slab in our DFT code, with a search for lower electronic states, 2 runs (72 to 76 atoms): 23 to 44 s each on 16 vCPUs (AMD EPYC).", "RPBE single point on a slab in our DFT code, with a search for lower electronic states, 2 runs (72 to 76 atoms): 31 to 46 s each on 16 vCPUs (AMD EPYC).", "searches for saddles and their ends with a learned potential, and not DFT (76 atoms): 7 s on one shared H100.", "rev-vdW-DF2 force constants of an adsorbate by finite differences in our DFT code (76 atoms): 257 s on 16 vCPUs (AMD EPYC)."]}